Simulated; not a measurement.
{"formula": "AuGeP", "space_group": "R3m", "property": "electric field gradients and quadrupole couplings", "method": {"name": "r²SCAN", "program": "dft", "known_error": "These runs use's own PAW data, which differ from the ground state's."}, "notes": ["The gradients are for atoms at rest. Vzz is the tensor's principal value of largest size. A coupling is the size of eQVzz/h, for the isotope's tabulated quadrupole moment Q (Stone, IAEA, INDC(NDS)-0833, 2021).", "Spin–orbit coupling is left out, which can move the gradients at and beside Au. In our tests it moved some heavy elements' by next to nothing, and Bi's in Bi₂Se₃ by over half.", "The remaining notes are on the crystal's structure and ground state.", "With spin–orbit coupling a gap in r²SCAN is usually too narrow, so it needn't be nearer the real one than the gap without."], "caution": "The crystal's structure or ground state is in some doubt; see the notes after the results.", "structure": {"cell": {"a": 3.599, "c": 17.493}, "sites": [["Au", "3a", 0, 0, 0], ["Ge", "3a", 0, 0, 0.1384], ["P", "3a", 0, 0, 0.8667]], "relaxed_in": "r²SCAN", "starting_structure": "a guess, made by putting other elements into another crystal's structure, and relaxing or resizing it with learned potentials"}, "values": {"sites": {"Au": {"Vzz_1e21_V_per_m2": -58.8, "asymmetry": 0.0, "Vzz_axis": "along c (along its bonds to Ge and P)", "isotope": "197Au", "quadrupole_coupling_size_MHz": 778, "highest_NQR_line_MHz": 389}, "Ge": {"Vzz_1e21_V_per_m2": -11.9, "asymmetry": 0.0, "isotope": "73Ge", "quadrupole_coupling_size_MHz": 56.4, "highest_NQR_line_MHz": 9.41}, "P": {"Vzz_1e21_V_per_m2": -2.79, "asymmetry": 0.0}}}, "ground_state": {"method": "r²SCAN", "program": "dft", "energy_above_hull_meV_per_atom": 52, "magnetic_order": "none"}, "notes_on_the_results": {"notes": ["By Löwdin's projections in the DFT code, Au's d orbitals hold 9.71 electrons, and dxy + dx²−y² − (dxz + dyz)/2 − dz² is +0.20, with z along the axis of Vzz. These counts move charge from anions to cations, so they compare only between sites with like neighbours, and to about 0.03 electron. A positive imbalance makes Vzz more positive, but uneven p orbitals, which aren't counted, often outweigh it.", "The gradient at Au is less sure than the known error says. Those of linear gold(I) were 11 to 38% too small, and those of square-planar gold(III) up to 1.9 mm/s off, most of all where the measured one is near zero.", "The remaining notes are on the crystal's structure and ground state.", "The crystal lies 52 meV per atom above another structure of this formula, one from our own calculations in space group Cc.", "At its size, the gap in r²SCAN is typically 20 to 40% too narrow, by our tests, and can be under half the real one."]}, "run_times": {"this_property": ["r²SCAN single point with electric field gradients (3 atoms, 784 k-points): 9 s on 4 vCPUs (Intel Xeon).", "r²SCAN single point (3 atoms, 784 k-points): 8 s on 4 vCPUs (AMD EPYC).", "Together these used 68 vCPU-seconds."]}}